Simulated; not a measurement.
{"property": "formation energy and charge levels of a defect in a 2D semiconductor or insulator", "host": "monolayer WS₂ (2H)", "formula": "WS2", "defect": "H on a site of S beside a vacancy on a site of S in the same plane of atoms", "symbol": "H_S–v_S", "series": ["Atoms on a site of S, beside a vacancy on a site of S in the same plane of atoms, in monolayer WS₂, with what is put in changing", "Monolayers with H on the site of an anion beside a vacancy on the site of an anion in the same plane of atoms, with the host changing"], "method": "Plane-wave PAW DFT in our DFT code, on a free-standing monolayer that repeats only in its plane, with no symmetry and no vibrations. r²SCAN+rVV10 made 70 rough relaxations in a cell of 48 sites at one k-point, from different sites, remade bonds, random moves and net spins, and from the lowest neutral shapes among 120 relaxations in a learned potential. The search had no starts from the learned potential PET-MAD. In 3,051 other cases its starts gave a neutral form over 0.1 eV (4% of a typical gap) below the other first starts' in 1.0%, and such a form of another defect in 2.4%. That test covered only neutral states. r²SCAN+rVV10 relaxed the lowest few at each charge in the main cell of 108 sites at Γ, and HSE06, which has no dispersion here, relaxed the lowest few of those, and each charge's shape at the next. r²SCAN+rVV10 also tried HSE06's lowest. rev-vdW-DF2 relaxed only r²SCAN+rVV10's lowest, or failing that HSE06's. Each of these three functionals has its own lattice, which is held. Forces were brought under 0.025 eV/Å. The charges from −2 to +2 were tried. The screened hybrid is a single point on HSE06's structure. It is r²SCAN with a share of exact exchange that follows the sheet's calculated screening, from 7% at short range to 100% at long range. Spin–orbit coupling is only in the values that name it, which are single points with any moment along the normal. Each listed charge's lowest state in the main cell was tested by our DFT code's search for lower electronic states. A charged cell is corrected to a lone defect by our own form of the dielectric-slab correction (after Komsa and others, Phys. Rev. X 4, 031044), with r²SCAN+rVV10's static polarisabilities and the far atoms' potentials.", "lab_check_and_known_error": "This kind missed its lab check for levels, sites and ionisation energies, and passed it for the type of doping. The levels were measured by tunnelling in Mo and W dichalcogenides on substrates, while these sheets are free, and are themselves uncertain by 0.1 to 0.35 eV. With spin–orbit shifts added, HSE06's one-electron levels missed 21 measured depths by 0.30 eV on average (14% of the gap, against a mark of 10%), mostly by being shallower, and ordered 87% of clearly different pairs rightly. Its charge transition levels missed 12 by 0.29 eV (15%), the screened hybrid's by 0.27 (14%), and both ordered only 55% rightly. HSE06 had the measured type of doping in 24 of 26 cases, and the site, shape or spin in 10 of 14, some of them measured on thicker crystals, and two hosts' ionisation energies missed by 3% on average. Before doubtful measurements were set aside those were 25 of 29, 10 of 15 and, for three hosts, 6%. No formation energy was checked against a measurement. In r²SCAN+rVV10, and mostly in Mo and W dichalcogenides, a cell about twice as large moved formation energies and levels by 0.02 eV on average (under 1% of the mean energy or gap), though a shallow carrier's can move by 0.2. In that functional VASP repeated 49 formation energies to 0.02 eV on average (0.7% of their mean size), and 99 levels to under 0.01 eV (0.3% of the gap). In 59 cases from across this kind, a search with three times the starts found an HSE06 state that was over 0.1 eV lower (4% of a typical gap) at 10 of 195 charges, by up to 0.85 eV, though at none in a Mo or W dichalcogenide.", "definitions": "A defect counts as named while its guests stay near their sites and no other atom leaves its own by most of a bond. Other defects of the same atoms, such as swaps, weren't searched in full. Charge transition levels are thermodynamic, between the lowest shapes and spins found at each charge, and include the weakly screened energy of charging a sheet in vacuum. Of the band gaps, only the screened hybrid's and G₀W₀'s have that energy too, so a level just beyond another method's edge (a negative depth) can be inside a free sheet's gap. The screened hybrid's depths can be a few tenths of an eV too large, as its gap is mostly wider than G₀W₀'s and lacks spin–orbit coupling. A substrate or a dielectric would narrow the gap, and make donors and acceptors shallower. A carrier spreads over the cell if its mean weight on the outer half of the atoms is over 60% of that on all. A charge that is only such a carrier isn't counted, and a method that doesn't hold a charge has no value for its levels. A defect that is positive at mid-gap acts as a donor, and one that is negative as an acceptor, while a neutral one may still be a deep trap. There two charges are given where a level lies within 0.1 eV, and a neutral defect's spread carrier counts as given up. The screening length is 2π times the in-plane polarisability. One-electron levels are Kohn–Sham eigenvalues above that method's valence band, aligned by the far atoms with no charge correction. They're among the ten bands on either side of the last filled one, less those that spread over the cell. Without spin or spin–orbit coupling each holds two electrons. HSE06's solid reservoirs have r²SCAN+rVV10's cells, which are scaled to its own minimum unless they hold layers, chains or molecules. In a limit that is rich in one of the host's elements, the monolayer sets the other's, and no further compound is considered. A method in which the monolayer is unstable against its elements has no such limits. Heights count from the bent sheet, and nearest atoms are in Å from the defect's middle, with z along the normal. Moments are Hirshfeld's. A small v is a vacancy.", "notes": ["At the charge +2, r²SCAN+rVV10 didn't hold a further hole at the defect."], "host_values": {"lattice_constants_Å": {"HSE06": [3.159], "r²SCAN+rVV10": [3.17], "rev-vdW-DF2": [3.173]}, "bonds_in_HSE06_Å": {"W–S": [2.4]}, "band_gap_eV": {"HSE06": 2.36, "screened hybrid": 2.93, "r²SCAN+rVV10": 1.97, "rev-vdW-DF2": 1.86, "r²SCAN+rVV10 with spin–orbit coupling": 1.71, "G₀W₀ from r²SCAN, on HSE06's structure": 2.7}, "valence_band_from_the_vacuum_eV": {"HSE06": -6.11, "screened hybrid": -6.43, "r²SCAN+rVV10": -5.95, "rev-vdW-DF2": -5.93, "r²SCAN+rVV10 with spin–orbit coupling": -5.72}, "static_screening_length_in_r²SCAN+rVV10_Å": 37.7, "formation_energy_eV_per_formula_unit": {"HSE06": -2.74, "r²SCAN+rVV10": -2.55, "rev-vdW-DF2": -2.49}}, "formation_energy_when_neutral_eV": {"from H₂ gas and α-S": {"HSE06": 5.91, "r²SCAN+rVV10": 5.93, "rev-vdW-DF2": 5.72}, "on the two limits": "They are lower bounds, since a guest's own compounds with the host's elements may form first, which can raise them by several eV.", "W-rich, with H from H₂ gas": {"HSE06": 3.17, "r²SCAN+rVV10": 3.38, "rev-vdW-DF2": 3.23}, "S-rich, with H from H₂ gas": {"HSE06": 5.91, "r²SCAN+rVV10": 5.93, "rev-vdW-DF2": 5.72}}, "energy_to_part_it_into_its_two_neutral_defects_eV": {"HSE06": 0.04, "r²SCAN+rVV10": 0.09, "rev-vdW-DF2": 0.11}, "charge_with_the_Fermi_level_at_mid_gap": {"HSE06": "0", "screened hybrid": "0", "r²SCAN+rVV10": "0", "rev-vdW-DF2": "0"}, "charges_stable_within_the_gap": {"HSE06": [1, 0, -1], "screened hybrid": [1, 0, -1]}, "charge_transition_levels": [{"transition": "(+1/0)", "from_the_vacuum_eV": {"HSE06": -5.43, "screened hybrid": -5.46, "r²SCAN+rVV10": -5.46, "rev-vdW-DF2": -5.51, "r²SCAN+rVV10 with spin–orbit coupling": -5.45}, "above_the_valence_band_eV": {"HSE06": 0.68, "screened hybrid": 0.97, "r²SCAN+rVV10": 0.49, "rev-vdW-DF2": 0.42, "r²SCAN+rVV10 with spin–orbit coupling": 0.27}, "below_the_conduction_band_eV": {"HSE06": 1.68, "screened hybrid": 1.96, "r²SCAN+rVV10": 1.49, "rev-vdW-DF2": 1.45, "r²SCAN+rVV10 with spin–orbit coupling": 1.44}}, {"transition": "(0/-1)", "from_the_vacuum_eV": {"HSE06": -4.4, "screened hybrid": -4.42, "r²SCAN+rVV10": -4.45, "rev-vdW-DF2": -4.55, "r²SCAN+rVV10 with spin–orbit coupling": -4.44}, "above_the_valence_band_eV": {"HSE06": 1.71, "screened hybrid": 2.01, "r²SCAN+rVV10": 1.51, "rev-vdW-DF2": 1.38, "r²SCAN+rVV10 with spin–orbit coupling": 1.28}, "below_the_conduction_band_eV": {"HSE06": 0.65, "screened hybrid": 0.92, "r²SCAN+rVV10": 0.47, "rev-vdW-DF2": 0.49, "r²SCAN+rVV10 with spin–orbit coupling": 0.43}}, {"transition": "(-1/-2)", "from_the_vacuum_eV": {"HSE06": -3.27, "screened hybrid": -3.31, "r²SCAN+rVV10": -3.31, "rev-vdW-DF2": -3.31, "r²SCAN+rVV10 with spin–orbit coupling": -3.29}, "above_the_valence_band_eV": {"HSE06": 2.84, "screened hybrid": 3.12, "r²SCAN+rVV10": 2.65, "rev-vdW-DF2": 2.62, "r²SCAN+rVV10 with spin–orbit coupling": 2.44}, "below_the_conduction_band_eV": {"HSE06": -0.48, "screened hybrid": -0.19, "r²SCAN+rVV10": -0.67, "rev-vdW-DF2": -0.75, "r²SCAN+rVV10 with spin–orbit coupling": -0.73}}], "agreement_of_the_methods": "HSE06, r²SCAN+rVV10 and rev-vdW-DF2 agree on the sign of the formation energy from the elements, and span 0.21 eV, or 4% of the largest. HSE06, screened hybrid, r²SCAN+rVV10 and rev-vdW-DF2 agree on its charge at mid-gap. From the vacuum, the 4 functionals' (+1/0) levels span 0.08 eV, or 3% of HSE06's gap. From the vacuum, the 4 functionals' (0/-1) levels span 0.15 eV, or 6% of HSE06's gap. From the vacuum, the 4 functionals' (-1/-2) levels span 0.04 eV, or 2% of HSE06's gap.", "states": [{"charge": 1, "method": "HSE06", "net_spin_μB": 0, "structure": "One H lies 0.63 Å inwards from a site of S, with 3 W at 1.99, 2.05 and 2.08 Å. A site of S is empty, and around it W–W is 2.97, 3.01 and 3.06 Å, against 3.16 Å in the perfect sheet. The two sites are 3.16 Å apart, in one plane of atoms.", "Bader_charges_e": ["H -0.43"], "one_electron_levels_in_the_gap_eV": {"HSE06": ["1.34: empty, 62% on W, 31% on S, 7% on H", "1.39: empty, 61% on W, 29% on S, 9% on H", "1.83: empty, 66% on W, 31% on S", "2.12: empty, 71% on W, 27% on S"], "r²SCAN+rVV10 with spin–orbit coupling": ["0.68 (×2): empty", "0.83 (×2): empty", "1.17 (×2): empty", "1.48 (×2): empty"]}, "charge_correction_eV": 0.77, "nearest_atoms": ["H 0.78 -1.35 0.83", "W 2.30 -0.50 -0.14", "W 0.80 -3.16 -0.13", "W -0.75 -0.41 -0.23", "W 0.71 2.18 -0.16", "W -2.30 2.22 -0.14", "S 0.78 -1.40 -1.76", "S -2.19 -1.26 1.45", "S 2.19 1.25 1.46", "S 0.73 3.96 1.46", "S -3.82 1.35 1.48", "S 3.85 -1.38 1.48", "S -0.73 -4.03 1.50", "S -2.31 4.00 1.47", "S 2.34 -4.05 1.48", "S -0.81 1.34 -1.79", "W -2.30 -3.16 -0.06"]}, {"charge": 0, "method": "HSE06", "net_spin_μB": 1, "structure": "One H lies 0.67 Å inwards and 0.06 Å sideways from a site of S, with 3 W at 1.99, 2.03 and 2.08 Å. A site of S is empty, and around it W–W is 3.01 (×2) and 3.07 Å, against 3.16 Å in the perfect sheet. The two sites are 3.15 Å apart, in one plane of atoms.", "largest_moments_μB": ["W 0.33", "W 0.26", "W 0.10", "W 0.10"], "Bader_charges_e": ["H -0.42"], "one_electron_levels_in_the_gap_eV": {"HSE06": ["0.75: up, filled, 61% on W, 30% on S, 8% on H", "1.68: up, empty, 63% on W, 29% on S, 8% on H", "1.96: up, empty, 66% on W, 31% on S", "2.20: up, empty, 71% on W, 27% on S", "1.63: down, empty, 64% on W, 31% on S, 6% on H", "1.80: down, empty, 64% on W, 28% on S, 7% on H", "2.06: down, empty, 64% on W, 32% on S, 5% on H"], "r²SCAN+rVV10 with spin–orbit coupling": ["0.57: filled", "0.96: empty", "1.06: empty", "1.18: empty", "1.32: empty", "1.39: empty", "1.60: empty"]}, "nearest_atoms": ["H 0.76 -1.38 0.78", "W 0.78 -3.14 -0.15", "W -0.72 -0.41 -0.20", "W 2.31 -0.39 -0.20", "W -2.26 2.25 -0.13", "W 0.75 2.23 -0.18", "S 0.80 -1.36 -1.77", "S 2.22 1.31 1.46", "S -2.17 -1.25 1.46", "S 3.84 -1.31 1.44", "S 0.76 4.00 1.45", "S -3.79 1.38 1.49", "S -2.28 4.03 1.48", "S 2.33 -4.01 1.47", "S -0.72 -4.01 1.50", "S -0.78 1.36 -1.77", "W -2.29 -3.14 -0.07"]}, {"charge": -1, "method": "HSE06", "net_spin_μB": 0, "structure": "One H lies 0.61 Å inwards and 0.33 Å sideways from a site of S, with 2 W at 1.87 and 1.98 Å. From it, that site's other neighbours are 1 W at 2.39 Å. A site of S is empty, and around it W–W is 3.04, 3.06 and 3.09 Å, against 3.16 Å in the perfect sheet. The two sites are 3.16 Å apart, in one plane of atoms.", "Bader_charges_e": ["H -0.41"], "one_electron_levels_in_the_gap_eV": {"HSE06": ["0.99: up, filled, 64% on W, 29% on S, 6% on H", "2.07: up, empty, 66% on W, 27% on S, 7% on H", "2.26: up, empty, 66% on W, 31% on S", "0.99: down, filled, 64% on W, 29% on S, 6% on H", "2.07: down, empty, 66% on W, 27% on S, 7% on H", "2.26: down, empty, 66% on W, 31% on S"], "r²SCAN+rVV10 with spin–orbit coupling": ["0.74 (×2): filled", "1.41 (×2): empty", "1.60 (×2): empty"]}, "charge_correction_eV": 0.78, "nearest_atoms": ["H 0.66 -1.48 0.84", "W 0.85 -3.06 -0.14", "W -0.63 -0.36 -0.17", "W -2.14 2.31 -0.11", "W 2.38 -0.22 -0.26", "W 0.91 2.33 -0.22", "S 0.89 -1.28 -1.77", "S -2.09 -1.18 1.48", "S -0.64 -3.93 1.51", "S 3.89 -1.18 1.39", "S 2.33 1.42 1.45", "S -3.69 1.46 1.50", "S -2.17 4.11 1.48", "S 0.88 4.09 1.43", "S 2.42 -3.92 1.47", "S -0.66 1.42 -1.76", "W -2.21 -3.07 -0.06"], "next_states_found": [{"higher_by_eV": {"HSE06": 0.06}, "net_spin_μB": 2, "structure": "One H lies 0.69 Å inwards and 0.10 Å sideways from a site of S, with 3 W at 1.98, 2.02 and 2.09 Å. A site of S is empty, and around it W–W is 2.98, 3.02 and 3.04 Å, against 3.16 Å in the perfect sheet. The two sites are 3.15 Å apart, in one plane of atoms."}]}, {"charge": -2, "method": "HSE06", "net_spin_μB": 1, "structure": "One H lies 0.62 Å inwards and 0.35 Å sideways from a site of S, with 3 W at 1.80, 2.16 and 2.30 Å. A site of S is empty, and around it W–W is 2.91, 3.10 and 3.13 Å, against 3.16 Å in the perfect sheet. The two sites are 3.16 Å apart, in one plane of atoms.", "largest_moments_μB": ["W 0.48", "W 0.19", "W 0.16"], "Bader_charges_e": ["H -0.37"], "one_electron_levels_in_the_gap_eV": {"HSE06": ["1.10: up, filled, 65% on W, 26% on S, 10% on H", "1.35: up, filled, 69% on W, 29% on S", "0.26: down, filled, 69% on W, 30% on S", "1.17: down, filled, 64% on W, 27% on S, 9% on H", "2.35: down, empty, 68% on W, 29% on S"], "r²SCAN+rVV10 with spin–orbit coupling": ["0.03: filled", "0.91: filled", "0.99: filled", "1.20: filled", "1.67: empty"]}, "charge_correction_eV": 3.14, "nearest_atoms": ["H 0.75 -1.54 0.82", "W 0.81 -3.04 -0.18", "W -0.59 -0.18 -0.18", "W 2.27 -0.18 -0.23", "W -2.30 2.44 -0.18", "W 0.81 2.37 -0.22", "S 0.81 -1.22 -1.78", "S -0.69 -3.87 1.49", "S 2.36 -3.88 1.46", "S -2.10 -1.05 1.45", "S 2.21 1.47 1.47", "S 3.81 -1.14 1.40", "S 0.77 4.14 1.42", "S -3.79 1.56 1.48", "S -2.28 4.19 1.46", "S -0.78 1.53 -1.78", "W -2.27 -2.99 -0.06", "W 3.94 -3.02 -0.09"], "next_states_found": [{"higher_by_eV": {"HSE06": 0.05}, "net_spin_μB": 1, "structure": "One H lies 0.64 Å inwards and 0.41 Å sideways from a site of S, with 2 W at 1.90 and 1.98 Å. From it, that site's other neighbours are 1 W at 2.40 Å. A site of S is empty, and around it W–W is 2.95, 2.99 and 3.15 Å, against 3.16 Å in the perfect sheet. The two sites are 3.16 Å apart, in one plane of atoms."}, {"higher_by_eV": {"HSE06": 0.21}, "net_spin_μB": 3, "structure": "One H lies 0.67 Å inwards and 0.23 Å sideways from a site of S, with 3 W at 1.94 (×2) and 2.25 Å. A site of S is empty, and around it W–W is 3.00 (×2) and 3.15 Å, against 3.16 Å in the perfect sheet. The two sites are 3.16 Å apart, in one plane of atoms. The sheet bends by 0.1 Å across the cell."}]}], "run_times": ["r²SCAN+rVV10 single point in our DFT code (48 atoms): 13 s on 4 vCPUs (AMD EPYC).", "r²SCAN+rVV10 rough relaxations of the search, up to eight in turn, in our DFT code, 19 runs (47 atoms): 28 to 1,253 s each on 4 vCPUs (AMD EPYC 9755).", "relaxations with a learned potential, and not DFT (47 atoms): 3 s on one shared H100.", "r²SCAN+rVV10 single point in our DFT code, 6 runs (107 to 108 atoms): 25 to 151 s each on 16 vCPUs (AMD EPYC, AMD EPYC 9755).", "r²SCAN+rVV10 relaxation in our DFT code, 10 runs (107 atoms): 92 to 637 s each on 16 vCPUs (AMD EPYC 9755, Intel Xeon 6975P-C).", "HSE06 single point in our DFT code (108 atoms): 15 s on one H200.", "HSE06 relaxation in our DFT code, 10 runs (107 atoms): 12 to 49 s each on one H100.", "HSE06 search for a lower electronic state in our DFT code, 6 runs (107 atoms): 40 to 72 s each on one H100.", "r²SCAN+rVV10 search for a lower electronic state in our DFT code, 5 runs (107 atoms): 302 to 551 s each on 16 vCPUs (AMD EPYC 9755, Intel Xeon 6975P-C).", "screened hybrid single point in our DFT code (108 atoms): 26 s on one H100.", "screened hybrid single point with a search for a lower electronic state in our DFT code, 4 runs (107 atoms): 39 to 115 s each on one H100.", "rev-vdW-DF2 single point in our DFT code (108 atoms): 22 s on 16 vCPUs (AMD EPYC).", "rev-vdW-DF2 relaxation with a search for a lower electronic state in our DFT code, 4 runs (107 atoms): 138 to 401 s each on 16 vCPUs (AMD EPYC 9755).", "r²SCAN+rVV10 spin–orbit single point in our DFT code (108 atoms): 12 s on one H200.", "r²SCAN+rVV10 spin–orbit single point with a search for a lower electronic state in our DFT code, 4 runs (107 atoms): 17 to 36 s each on one H100."]}